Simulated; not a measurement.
{"step": "CH2OH* → CHOH* + H*", "face": "γ-TiAl(110)", "about": "Part of a network of reactions for the thermal atomic layer deposition of TiAl on itself. The slab was cut from the crystal at rev-vdW-DF2's lattice (a = 2.808, c = 4.064 Å), and is 8.4 Å thick, with its lowest 57% of atoms held and Al outermost. Its indices are those of the usual four-atom cell, whose a is √2 times that one. In rev-vdW-DF2 it had the lowest surface energy, by only 1 to 3%, of 8 endings of 5 low-index faces that aren't polar, each in its smallest cell, at chemical potentials midway between those of the film's equilibria with its two neighbouring solids. In rev-vdW-DF2's tests of this slab with Cl, CO and an adatom, a finer k-mesh than the energies' moved an energy of adsorption by up to 0.02 eV (1.3%), a wider cell (where the site was the same) by 0.02 eV (1.4%), and more held layers by 0.09 eV (6.0%), where the percentages are of those energies' mean size. The film is taken to be this form of the crystal, though it may grow in another, or be amorphous. The clean slab has no moment in rev-vdW-DF2, but r²SCAN+rVV10 has a magnetic state that is 5 meV an atom lower, which isn't used.", "method": "Plane-wave PAW DFT in our DFT code. rev-vdW-DF2 made the structures and vibrations, from starts that learned potentials proposed, and r²SCAN+rVV10, optB88-vdW and RPBE are single points on those structures. optB88-vdW is close kin to rev-vdW-DF2, so their agreement shows little, and RPBE has no dispersion, so it binds large fragments too weakly. A star marks what is adsorbed. Each fragment is alone in its cell on a clean face, where a film that grows is crowded and rough. Energies are electronic, with no zero-point energy unless they say so. The slab is Al48Ti36, with its lowest 48 atoms held, in a cell of 1.37 nm² by 25 Å, with a dipole correction. Its k-mesh is 2×2 shifted for structures and 3×3 for energies, which are extrapolated from a Gaussian smearing of 0.2 eV. Each energy had a search for lower electronic states. rev-vdW-DF2's also tested for a magnet, and the other methods have spin only where it found one. Wavenumbers are with the slab held still, so by the reduced mass the stretch of a bond to one of its atoms is too low, by up to about half where that atom is much the lighter. Reactants and products are each at their lowest found, and apart, from runs that aren't among those timed here. Atoms count as bonded within 1.22 times the sum of their covalent radii plus 0.1 Å, and hollows of different stacking aren't told apart.", "search": "The learned potential PET-MAD began 18 scans and 40 guesses with the bonds half made, and refined the lowest, which it also tried at 24 other places. Another learned potential climbed from 32 copies of the lowest tops. DFT tried 3 of the lowest paths, and a lower one may exist. Moves between sites and conformers are taken to be faster than the step. One calculator jumped between all these structures, which is the likely cause of any warning on its trajectory's energy.", "known_errors": ["Against 15 barriers of small molecules on Ru, Rh, Ir and NiAl, derived from measurements (three are those of functionals that match molecular beams, one of them RPBE), the mean absolute error was 0.41 eV (46% of the mean size) in rev-vdW-DF2, 0.50 (55%) in r²SCAN+rVV10, 0.35 (39%) in optB88-vdW and 0.16 (18%) in RPBE. On average rev-vdW-DF2 put the 7 from the gas 0.56 eV (77%) too low, the 5 splittings on the surface 0.29 eV (31%) too low and the 3 recombinations 0.28 eV (22%) too high. In rev-vdW-DF2, 29 differences between them of over 0.2 eV (0.87 on average) were 58% off, and 86% had the right sign. So rev-vdW-DF2 missed our pass mark (0.2 eV and 25%, with differences under 50% off and 85% right in sign). RPBE met it. Trends between faces are barely tested. No measured case had a halogen, a precursor or a large ligand, or was on Mo or a silicide.", "A random 162 steps were searched again on PET-MAD alone, about three times as hard and from another seed. In rev-vdW-DF2 its top was over 0.1 eV lower (about 14% of a typical barrier) in 24, and that much higher in 11. Only 10 of the lower ones were converged saddles that lead to the products, and those were at most 0.5 eV lower.", "As a test of the program alone, VASP made r²SCAN+rVV10 single points on the same structures for 1099 steps of smaller fragments without spin. Its barriers differed from our DFT code's by a mean 0.004 eV (0.6% of their mean size), and by at most 0.03."], "outcome": "The top is a saddle that was converged on DFT's forces, with a negative curvature along its mode. DFT relaxations from its two sides gave the structures before and after it. Those could stop at 0.05 eV/Å, so either may be a shelf and no true minimum.", "top_above_the_reactants_eV": {"rev-vdW-DF2": 0.89, "r²SCAN+rVV10": 0.93, "optB88-vdW": 0.97, "RPBE": 1.17, "range": "0.28 eV, 28% of their mean size (0.08 eV without RPBE)"}, "reaction_energy_eV": {"rev-vdW-DF2": -0.15, "r²SCAN+rVV10": -0.15, "optB88-vdW": -0.05, "RPBE": 0.25, "range": "0.40 eV, 267% of their mean size (0.10 eV without RPBE)", "signs": "differ, but only by RPBE's"}, "rates": {"about": "By transition-state theory, at kT/h over the highest in free energy of the top and the two sides, with no tunnelling, diffusion or count of equivalent paths. Where two fragments meet, a constant is per site, and is to be multiplied by both coverages. The adsorbate's atoms vibrate harmonically on a rigid slab, with imaginary modes and those under 50 cm⁻¹ raised to that, which understates the entropy of what is loosely bound.", "°C": [200, 300, 400], "forward": {"rev-vdW-DF2_zero_point_change_to_the_top_eV": -0.19, "rev-vdW-DF2_prefactor_over_the_top_at_300_°C_per_s": "3.4e+12", "log10_rate_constant_per_s": {"rev-vdW-DF2": [5.1, 6.4, 7.4], "r²SCAN+rVV10": [4.6, 6.0, 7.1], "optB88-vdW": [4.2, 5.7, 6.8], "RPBE": [2.1, 4.0, 5.3], "range": [3.0, 2.4, 2.1], "range_without_RPBE": [0.9, 0.7, 0.6]}}, "backward": {"rev-vdW-DF2_zero_point_change_to_the_top_eV": -0.03, "rev-vdW-DF2_prefactor_over_the_top_at_300_°C_per_s": "1.5e+13", "log10_rate_constant_per_s": {"rev-vdW-DF2": [2.3, 4.3, 5.7], "r²SCAN+rVV10": [1.8, 3.9, 5.3], "optB88-vdW": [2.5, 4.4, 5.8], "RPBE": [3.6, 5.3, 6.6], "range": [1.8, 1.4, 1.3], "range_without_RPBE": [0.7, 0.5, 0.5]}}}, "in_rev-vdW-DF2": {"apart": {"CH2OH*": "C to 1 Al; O to 1 Al", "CHOH*": "C to 2 Al and 2 Ti; H to 1 Ti; O to 1 Al", "H*": "H to 1 Al and 2 Ti"}, "along_the_path": {"before": {"eV_against_the_top_on_the_structures_mesh": -0.9, "parting_C1–H2_Å": 1.1, "bonded": "C to 1 Al; O to 1 Al"}, "top": {"eV_against_the_top_on_the_structures_mesh": 0.0, "parting_C1–H2_Å": 1.54, "bonded": "C to 2 Al and 1 Ti; H to 1 Ti; O to 1 Al"}, "after": {"eV_against_the_top_on_the_structures_mesh": -0.7, "parting_C1–H2_Å": 2.46, "bonded": "C to 2 Al and 1 Ti; H to 1 Al and 2 Ti; O to 1 Al"}}, "at_the_top": {"bonds_to_the_slab_Å": {"C1–Al(s)": [2.02, 2.54], "C1–Ti(s)": [2.28], "H2–Ti(s)": [1.83], "O4–Al(s)": [1.9]}, "own_bonds_Å": {"C1–H3": 1.09, "C1–O4": 1.62, "O4–H5": 0.98}, "bader_charge_e": -1.63, "bader_charges_e": {"C1": -0.74, "H2": -0.32, "H3": 0.04, "O4": -1.18, "H5": 0.56}, "work_function_eV": {"clean": 4.29, "with_it": 4.0}, "d_band_centre_of_the_bonded_atoms_when_clean_eV": 1.13, "largest_move_of_a_slab_atom_Å": 0.27, "wavenumbers_cm-1": "1141i 140 202 251 379 430 492 561 623 792 981 1141 1571 3022 3585", "structure_Å": "C1 0.00 0.00 1.00; H2 0.89 -1.14 0.47; H3 0.59 0.39 1.83; O4 -0.81 -1.21 1.71; H5 -1.49 -0.80 2.29; Ti(s) 0.73 -0.28 -1.14; Al(s) -1.33 1.21 0.07; Al(s) -1.43 -1.87 0.04"}}, "run_times": ["a search for a fragment's poses with the learned potential PET-MAD (89 atoms): 320 s on 16 vCPUs (Intel Xeon).", "a search for a step's saddles with the learned potential PET-MAD (89 atoms): 1,470 s on 16 vCPUs (AMD EPYC).", "rev-vdW-DF2 search for a saddle and its ends in our DFT code, with the learned potential PET-MAD choosing the steps, 2 runs (89 atoms): 576 to 983 s each on 16 vCPUs (AMD EPYC, Intel Xeon).", "rev-vdW-DF2 relaxation of a slab in our DFT code (84 atoms): 24 s on 16 vCPUs (AMD EPYC).", "rev-vdW-DF2 single point on a slab in our DFT code, with a search for lower electronic states, 3 runs (84 to 89 atoms): 22 to 435 s each on 16 vCPUs (AMD EPYC, Intel Xeon).", "r²SCAN+rVV10 single point on a slab in our DFT code, with a search for lower electronic states, 2 runs (84 to 89 atoms): 85 to 160 s each on 16 vCPUs (AMD EPYC).", "optB88-vdW single point on a slab in our DFT code, with a search for lower electronic states, 2 runs (84 to 89 atoms): 35 to 185 s each on 16 vCPUs (AMD EPYC, Intel Xeon).", "RPBE single point on a slab in our DFT code, with a search for lower electronic states, 2 runs (84 to 89 atoms): 26 to 74 s each on 16 vCPUs (AMD EPYC).", "searches for saddles and their ends with a learned potential, and not DFT (89 atoms): 8 s on one shared H100.", "rev-vdW-DF2 force constants of an adsorbate by finite differences in our DFT code (89 atoms): 2,363 s on 16 vCPUs (Intel Xeon)."]}